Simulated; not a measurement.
{"formula": "C10H6I2", "space_group": "Cc", "property": "refractive index and optical absorption", "method": {"name": "r²SCAN+rVV10 by independent particles, moved to HSE06's gap, without excitons, local fields, phonons or spin–orbit coupling", "program": "dft", "known_error": "In our tests on three crystals of molecules or rare-gas atoms the refractive index was 6 to 9% too high, partly because their relaxed cells are denser than the measured ones."}, "notes": ["Local fields, which are strong in a molecule or a molecular ion, would lower the index most along its bonds, and can halve the birefringence. If p, d or f levels of I form a band edge, spin–orbit coupling mixes them, which can brighten a weak or forbidden transition, though not one that parity forbids, and can shrink the spread between polarisations.", "The onsets rest on HSE06's gap, which is too narrow in such crystals, and leave out excitons, which lower a real edge and so take back much of that error, or reverse it. In our two tests, that gap lay 0.3 and 0.4 eV above the measured edge of absorption.", "Coordinates of k are in the reciprocal axes of the conventional cell."], "caution": "Some of these results are doubtful; see the notes after them.", "values": {"refractive_index_at_long_wavelengths": 2.11, "electronic_permittivity": 4.47, "refractive_index_at_589_nm": 2.4, "refractive_index_at_589_nm_by_polarisation": {"at 31° from c": 2.15, "along b": 2.29, "at 24° from a": 2.73}, "birefringence_at_long_wavelengths": 0.458, "birefringence_at_589_nm": 0.583, "abbe_number": null, "onset_of_direct_absorption_at_1_per_μm_eV": 2.12, "onset_above_band_gap_eV": 0.07, "onset_of_direct_absorption_at_10_per_μm_eV": 3.21, "direct_absorption_at_589_nm_per_μm": 0.86, "efficiency_of_an_ideal_solar_cell_0.5_μm_thick_by_direct_absorption_percent": 16.7}, "structure": {"cell": {"a": 7.44, "b": 23.737, "c": 5.518, "beta": 97.15}, "sites": [["C", "4a", 0, 0.0546, 0], ["C", "4a", 0.0104, 0.1305, 0.3218], ["C", "4a", 0.0565, 0.3468, 0.4522], ["C", "4a", 0.1599, 0.0623, 0.8981], ["C", "4a", 0.1726, 0.1583, 0.3009], ["C", "4a", 0.2942, 0.1022, 0.9554], ["C", "4a", 0.299, 0.1477, 0.1421], ["C", "4a", 0.4348, 0.4151, 0.6868], ["C", "4a", 0.455, 0.1077, 0.8482], ["C", "4a", 0.4619, 0.1771, 0.1301], ["H", "4a", 0.1858, 0.3327, 0.4047], ["H", "4a", 0.1838, 0.0328, 0.7543], ["H", "4a", 0.2053, 0.1931, 0.427], ["H", "4a", 0.3042, 0.4289, 0.7336], ["H", "4a", 0.4147, 0.4797, 0.424], ["H", "4a", 0.4325, 0.3532, 0.9603], ["I", "4a", 0.0323, 0.4456, 0.0804], ["I", "4a", 0.0579, 0.2561, 0.8518]], "relaxed_in": "r²SCAN+rVV10", "starting_structure": "a measured one from the Crystallography Open Database"}, "ground_state": {"method": "r²SCAN+rVV10", "program": "dft", "energy_above_hull_meV_per_atom": 269, "magnetic_order": "none"}, "notes_on_the_results": {"notes": ["Every transition is moved up by 0.56 eV, which makes the least direct gap 2.08 eV, as in HSE06. That is also its band gap, to within 0.02 eV.", "The transition across r²SCAN+rVV10's least direct gap, at the zone-boundary point k = (0, 1, 0), is weak: its Kane energy 2|p|²/m is 0.02 eV, as a mean over polarisations. The first transition at that point whose mean Kane energy is 1 eV or more lies 1.24 eV higher.", "Some polarisation reaches 1 per μm at 2.08 eV, and at 2.26 eV all of them do, a spread of 0.18 eV. The first polarisation lies along b and the last at 23° from a, 90° apart.", "Up to 9 eV, the mean ε₂, smoothed by 0.1 eV, has 5 peaks, of which the lowest in energy and the most prominent are 0.94 at 2.5 eV, 11 at 3.4 eV, 4.0 at 4.3 eV and 5.5 at 8.2 eV.", "Light of 589 nm lies above the direct gap, so the index there is the real part of a complex one, which we haven't tested and which can change fast with the wavelength. The mean index rises by 0.0852 from 656 to 486 nm, for an Abbe number of 16.5, which doesn't count, since the crystal absorbs at or near those wavelengths.", "Sunlight (AM1.5G) offers 13.3 mA/cm² above the band gap of 2.06 eV, of which a film 500 nm thick on a mirror, with no reflection at its front, absorbs 10.4. With only the radiative loss of a perfect absorber with that gap, a film's efficiency would be 16.7%.", "The remaining notes are on the crystal's structure and ground state.", "In our tests on crystals of molecules, so narrow a gap in r²SCAN+rVV10 was typically 25 to 40% narrower than HSE06's, which may itself be too narrow."]}, "run_times": {"this_property": ["HSE06 single point with band energies (36 atoms, 36 k-points, bands at 3 k-points): 84 s on 32 vCPUs (Intel Xeon).", "r²SCAN+rVV10 single point with independent-particle optics (36 atoms, 40 k-points, 185 bands, k·p interpolation between the k-points): 23 s on 16 vCPUs (AMD EPYC).", "r²SCAN+rVV10 single point with independent-particle optics (36 atoms, 40 k-points, 1 k-point for the optics, 51 empty bands): 27 s on 16 vCPUs (AMD EPYC).", "Together these used 58 vCPU-minutes."]}}